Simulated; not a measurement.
{"formula": "MgZnTe2", "space_group": "I-42d", "property": "point defect", "of": {"defect": "interstitial Mg"}, "method": {"name": "HSE06 supercell at one k-point, with the atoms held where r²SCAN+rVV10 left them after a search in PBEsol, and corrected for its size", "program": "VASP 6.6.1, with our DFT code for the band gap and the permittivities, and pydefect 0.10.1 for the correction", "known_error": "This sort of defect wasn't checked systematically, but donors' levels deeper than 0.1 eV were 0.3 eV from measured ones on average, and anion vacancies' 0.5 eV."}, "notes": ["Charges from +2 to −2 were calculated, in a supercell of 48 atoms whose images lie 11.7 Å apart. There, at one mean-value k-point, away from Γ, VASP relaxed twelve defect structures with PBEsol, and then, with r²SCAN+rVV10, the best at each charge that the defect held. A relaxation stops, often at its first step in the second functional, once it is predicted to gain under 4 meV more in the first or 8 meV in the second, and that gain is counted. One that runs out of steps may have up to 50 meV left. The size correction (after Kumagai and Oba) uses a static permittivity of 8.6 to 8.7 by axis.", "The remaining notes are on the crystal's structure and ground state.", "The gap in r²SCAN+rVV10 is typically 20 to 30% too narrow, by our tests.", "With spin–orbit coupling a gap in r²SCAN+rVV10 is usually too narrow, so it needn't be nearer the real one than the gap without."], "caution": "Some of these results are doubtful; see the notes after them.", "values": {"host_band_gap_eV": 2.79, "stable_charges": null, "transition_levels": [{"charges": "+2/+1", "above_valence_band_eV": 2.06, "below_conduction_band_eV": 0.73}]}, "structure": {"cell": {"a": 6.289, "c": 12.42}, "sites": [["Mg", "4a", 0, 0, 0], ["Zn", "4b", 0, 0, 0.5], ["Te", "8d", 0.2686, 0.25, 0.125]], "relaxed_in": "r²SCAN+rVV10", "starting_structure": "a calculated one from the Alexandria database"}, "ground_state": {"method": "r²SCAN+rVV10", "program": "our DFT code", "energy_above_hull_meV_per_atom": 16, "magnetic_order": "none"}, "notes_on_the_results": {"notes": ["VASP then ran HSE06 on four of the defect's structures and on the perfect cell, with the atoms held. Those are the states that were stable in r²SCAN or might become so, and the hybrid hasn't tested any other charge. The valence-band top is the perfect cell's highest level, moved by r²SCAN's step from its k-point to the true top, and the gap of 2.8 eV is HSE06's by our DFT code. These values leave out spin–orbit coupling, which narrows the ground state's gap by 0.26 eV.", "The study in r²SCAN has these doubts. The closed shell at a charge of 0 came out unstable beside a stable open one, from whose structure it wasn't started. So a lower form or spin of it may have been missed, and its energy and levels aren't settled. A charge more negative than 0 would be unusual for this defect, and isn't counted. Whether a charge more negative than 0 is stable isn't known, since that turns on an energy that this method can't give. The hybrid ran only on its structures, so a level beside a charge of 0 and −1 isn't settled here either.", "As the Fermi level rises through the gap, the defect's charge seems to go from +2 to +1, then −1. (+2/+1) lies 2.06 eV above the valence-band top and 0.73 eV below the conduction-band bottom. (+1/−1) isn't settled, and came out 2.09 eV above the valence-band top and 0.70 eV below the conduction-band bottom. It takes more than one electron at once (negative U), and there the charge 0 lies 0.42 eV higher.", "Counting from the valence-band top, the study from r²SCAN+rVV10's energies, in the same gap, has (+2/−1) at 1.96 eV. Not all of that study's levels are settled.", "At a charge of +2, it has 4 Te at 2.76 Å, 3 Zn at 3.21 to 3.27 Å and 3 Mg at 3.26 to 3.33 Å. At a charge of +1, with one unpaired electron and 39% of the atoms' spin on one Mg, it has 2 Zn at 2.87 Å, 6 Te at 2.91 to 3.39 Å and 2 Mg at 2.99 Å. At a charge of −1, with one unpaired electron and 37% of the atoms' spin on one Zn, it has 4 Te at 2.77 to 2.82 Å and 1 Zn at 2.80 Å, and one Zn atom has moved 3.0 Å away from it.", "At a charge of −1 the defect has more electrons than its kind usually holds. The extra electrons may be trapped on the host's atoms beside it, and no run shows whether they would be lower if trapped far away.", "Only its likeliest places were calculated, so a lower one may have been missed. At a charge of −1 it has pushed one Zn so far that it may have taken that atom's site, and left that atom as the interstitial. The two may then cost less apart. Only the nearest neighbours are listed, so longer bonds may be left out.", "HSE06 often makes so wide a gap too narrow, by a few tenths of an eV or, in the widest, by over 2 eV, so levels may lie further from one edge or both than is given, and one just inside the true gap may be missed."]}, "run_times": {"this_property": ["Our DFT code, r²SCAN single point, 2 runs (8 atoms): 8 s (36 k-points) and 10 s (147 k-points) on 4 vCPUs (AMD EPYC).", "Our DFT code, r²SCAN single point with band energies, 3 runs (8 atoms): from 8 s (36 k-points, bands at 3 k-points) to 14 s (36 k-points, bands at 39 k-points) on 4 vCPUs (AMD EPYC), summing to 34 s.", "Our DFT code, HSE06 single point with band energies (8 atoms, 75 k-points, bands at 3 k-points): 77 s on 16 vCPUs (AMD EPYC).", "Our DFT code, r²SCAN DFPT Γ-point phonons, permittivity and Born charges with their ground state (8 atoms, 75 k-points, further k-points of its own for the field's response): 46 s on 16 vCPUs (AMD EPYC).", "pydefect, finite-size charge corrections, 16 runs: 2 to 3 s each on 4 vCPUs, summing to 33 s.", "Its runs, timed or not, include those on the perfect crystal, and the semilocal search for the defect's structures."]}}